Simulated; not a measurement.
{"formula": "Fe3Al2B2", "space_group": "P2/m", "property": "magnetic ground state among collinear orders", "method": {"name": "r²SCAN", "program": "dft", "known_error": "On metals of V to Ni other than oxides and halides in our tests, it told rightly whether a magnet has a net moment or is an antiferromagnet in 82 of 96, made strong magnets' net moments 14% too large on average, and gave moments to 13 of 22 that have no magnetic order. Its competing phases and elements may have used one too. Put on one zero, their energies agreed within 0.13 meV per atom in nine of ten, but about one magnetic run in fifty ended in another state."}, "notes": ["The moments are spins alone, and a site's is that within a sphere whose radius is about 0.4 of its atom's shortest bond.", "A label such as Fe1 counts that element's sites, in the structure's order.", "r²SCAN puts the magnetic metals Cr, Fe and Co too low in energy beside many of their compounds, so one that has been made can seem unstable, most of all where that element is among its competing phases.", "r²SCAN can give a metal moments that are too large, or that the real one lacks, and can choose the wrong order."], "caution": "Some of these results are doubtful; see the notes after them.", "structure": {"cell": {"a": 5.744, "b": 2.799, "c": 8.689, "beta": 98.51}, "sites": [["Fe", "2m", 0.0362, 0, 0.2216], ["Fe", "2m", 0.2305, 0, 0.548], ["Fe", "2m", 0.4458, 0, 0.8447], ["Al", "2n", 0.234, 0.5, 0.0114], ["Al", "2n", 0.3989, 0.5, 0.341], ["B", "2n", 0.0289, 0.5, 0.4011], ["B", "2n", 0.228, 0.5, 0.7413]], "relaxed_in": "r²SCAN", "starting_structure": "a calculated one from the Open Quantum Materials Database"}, "values": {"magnetic_order": "antiferromagnetic", "kind_of_order_is_decided_in_this_method": true, "net_moment_μB_per_formula_unit": 0.0, "site_moments_μB": {"Fe1": [1.73, -1.73], "Fe2": [1.55, -1.55], "Fe3": [0.99, -0.99]}, "list_of_orders": [{"order": "the ground state's order (spins opposed in none of the Fe2–Fe2 pairs at 2.66 Å, all of the Fe3–Fe3 pairs at 2.68 Å, none of the Fe2–Fe3 pairs at 2.69 Å, none of the Fe1–Fe2 pairs at 2.69 Å and all of the Fe1–Fe1 pairs at 2.80 Å)", "energy_meV_per_magnetic_atom": -57}, {"order": "spins opposed in none of the Fe2–Fe2 pairs at 2.66 Å, none of the Fe3–Fe3 pairs at 2.68 Å, none of the Fe2–Fe3 pairs at 2.69 Å, none of the Fe1–Fe2 pairs at 2.69 Å and all of the Fe1–Fe1 pairs at 2.80 Å", "energy_meV_per_magnetic_atom": -13.3}, {"order": "parallel spins on Fe1 and Fe2 with Fe3 opposed (0.3 to 1.3 μB on Fe)", "energy_meV_per_magnetic_atom": 0}, {"order": "spins opposed in all of the Fe2–Fe2 pairs at 2.66 Å, all of the Fe3–Fe3 pairs at 2.68 Å, all of the Fe2–Fe3 pairs at 2.69 Å, all of the Fe1–Fe2 pairs at 2.69 Å and none of the Fe1–Fe1 pairs at 2.80 Å (0.4 to 1.5 μB on Fe)", "energy_meV_per_magnetic_atom": 26}]}, "ground_state": {"method": "r²SCAN", "program": "dft", "energy_above_hull_meV_per_atom": 3}, "notes_on_the_results": {"notes": ["By their coarse meshes of k-points, the list's energies can be several meV off.", "Spins are parallel out to 2.66 Å, and opposed in all of the Fe3–Fe3 pairs at 2.68 Å and in none of the Fe2–Fe3 pairs at 2.69 Å.", "This is the lowest state found from 62 collinear starts. The list's distances and energies, per Fe, are from rougher runs with fewer k-points, on one structure close to the final one. With the two compared states relaxed and with the full k-points, this state lies 32 meV per Fe below parallel spins. The list leaves out further states, from +14.3 up."]}}